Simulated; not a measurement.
{"material": "amorphous SiO₂/largely crystalline HfO₂ with an oxide layer of 75% Ag and 25% Mg", "family": "dipole layers between amorphous silica and largely crystalline hafnia", "design": {"dopant": "Mg", "codopant": "Ag", "share": 75}, "added_cations_1e14_per_cm2": {"Ag": 5.44, "Mg": 1.81}, "method": "Learned potentials made this structure. NEP89 quenched the two films, and PET-MAD relaxed them, and then, with every mass set to 25 u, melted the middle of the stack at 5000 K, held it at 3200 K for 4.5 ps, cooled it to 1400 K in 9 ps and then to 100 K, and relaxed it. r²SCAN at 500 eV (PAW, Γ point, dipole correction) then relaxed it for up to 12 steps, towards 0.12 eV/Å. Atoms tagged 0 stayed where the potentials put them, and those tagged 2 moved as one body. The undoped stacks' and crystalline oxides' values were calculated beforehand in the DFT code, with the same PAW files. A threshold shift is the vacuum step of a blank, which is the same stack with a layer of HfO₂, less this stack's.", "check_against_measurements": "This method missed its check: for six elements, differences between mean shifts were 0.32 V off, where 0.25 was allowed and predicting no change gives 0.44. That supports a large change's direction, and not its size. The other quantities are unchecked. No measured shift was compared for Ag.", "limits": "There is no silicon channel, gate metal or fixed charge, and the layer was put at the interface by hand. The potentials have no explicit long-range electrostatics. PET-MAD's energies favour large dipoles more than r²SCAN's do, so it probably exaggerates differences between layers. The slab's free faces can set its gap. The melt's height is fixed by an assumed volume for each oxide, which the added thickness mostly repeats.", "note": "This is one small glass. Its step scatters from glass to glass by 0.6 to 1.2 V, depending on the layer, so only the mean of many is a prediction. A state's shares are as the DFT code divides it among the atoms, and another division would give other shares.", "zero_of_the_shifts": "The blank only adds HfO₂ to HfO₂, which should shift nothing, yet its vacuum step lies 0.26 ± 0.05 V from that of the stack with no layer, for an unknown cause. So the zero of these shifts is unsure by about that much, and those from the blank were mostly more negative than the measured ones.", "threshold_shift_of_all_cells_V": {"mean": -0.831, "standard_error": 0.078, "cells": 123, "mean_from_the_stack_with_no_layer": -0.569}, "r2SCAN": {"vacuum_step_hafnia_less_silica_eV": 0.782, "slab_gap_eV": 2.076, "highest_filled_state_shares": {"O": 0.6, "Si": 0.0, "Hf": 0.03, "Ag": 0.36, "Mg": 0.0}, "lowest_empty_state_shares": {"O": 0.45, "Si": 0.08, "Hf": 0.01, "Ag": 0.45, "Mg": 0.02}, "threshold_shift_V": -1.732, "largest_force_left_eV_per_angstrom": 0.118, "dopants": {"Ag": {"effective_coordination_number": 2.59, "oxygen_bond_angstrom": 2.174, "share_of_its_oxygens_on_Si": 0.57, "share_of_its_oxygens_on_Hf": 0.43}, "Mg": {"effective_coordination_number": 4.04, "oxygen_bond_angstrom": 1.993, "share_of_its_oxygens_on_Si": 0.67, "share_of_its_oxygens_on_Hf": 0.44}}, "Si_O_Si_bridges": 42, "oxygens_on_one_Si": 12, "O_O_bonds": 0}, "structure_from_the_learned_potentials": {"cell_angstrom": [10.5, 10.5, 28.0], "elements": "O O O O Si O O Si O O O Si O O Si O O Si O O O O O O O O O O Si O Si O Si O O Si O Si O O O O Si O Si O O Si O O Si Si Si O O Si O O O O O Si Si O Si Si O Si Si Si O O O O O O O O O O Hf Hf Hf Hf Hf O Hf O O Hf Hf O O O O O O O O Hf O O O Hf Hf O Hf O O Hf Hf O Hf O O Hf O O O O O O Hf O O Hf Hf Hf O O Hf Hf Hf O Hf O O O O O O O O O Ag O O Ag Mg Ag O O Ag Ag Mg Ag O", "tags": "0100001010110000100011001011011001110111011010101010100011111110001101102121212122212111221212222211221212211112222121111221121121112222111112211111111111111", "positions_angstrom": [[1.927, 1.31, 7.446], [6.012, 9.28, 11.623], [3.949, 4.829, 5.675], [0.362, 1.265, 5.325], [1.901, 1.433, 5.813], [4.692, 8.739, 5.191], [6.679, 6.864, 11.434], [2.369, 4.428, 5.805], [9.709, 2.147, 12.025], [0.579, 6.617, 7.249], [0.774, 6.736, 11.473], [5.43, 7.863, 11.088], [9.398, 4.539, 7.026], [5.057, 4.369, 7.876], [8.849, 8.543, 5.871], [2.846, 0.21, 5.299], [0.897, 9.33, 11.88], [0.757, 1.27, 8.563], [10.086, 7.746, 5.15], [2.122, 8.178, 5.67], [8.61, 9.605, 12.278], [8.916, 5.384, 11.335], [7.41, 8.107, 5.238], [7.438, 3.297, 8.251], [5.269, 2.553, 9.73], [5.612, 6.641, 6.485], [5.118, 8.009, 9.492], [2.507, 8.415, 10.203], [5.364, 5.053, 6.445], [0.772, 4.196, 11.646], [3.388, 2.092, 12.486], [6.166, 9.104, 7.309], [8.04, 3.655, 6.774], [1.94, 1.901, 11.714], [0.096, 5.217, 9.346], [8.804, 8.146, 9.032], [9.86, 1.13, 7.758], [9.287, 1.938, 13.674], [4.142, 0.879, 11.545], [0.425, 2.558, 9.614], [2.357, 2.89, 5.252], [7.907, 9.332, 9.73], [7.598, 5.895, 10.553], [6.804, 4.389, 5.964], [0.562, 2.649, 11.256], [1.598, 4.3, 7.261], [1.462, 2.851, 16.013], [5.981, 8.136, 6.001], [6.902, 0.934, 10.98], [1.528, 5.65, 5.05], [5.355, 1.11, 10.43], [9.491, 1.085, 6.171], [6.039, 3.749, 9.0], [8.904, 10.156, 5.719], [3.611, 9.394, 7.497], [0.962, 7.053, 5.732], [4.406, 3.298, 12.331], [10.254, 8.173, 9.68], [8.062, 6.709, 9.251], [1.072, 0.131, 9.562], [6.571, 4.707, 10.169], [7.482, 9.865, 11.22], [2.678, 1.784, 15.605], [8.875, 8.168, 7.445], [4.966, 9.235, 8.388], [0.256, 5.11, 7.764], [4.322, 7.41, 12.174], [0.006, 5.431, 10.946], [3.306, 9.262, 5.897], [1.028, 8.18, 10.692], [5.024, 0.087, 9.253], [8.444, 2.309, 5.951], [2.548, 6.571, 22.888], [7.517, 0.278, 17.183], [2.544, 1.321, 22.891], [9.542, 2.536, 17.951], [6.046, 9.011, 22.946], [1.004, 8.318, 14.529], [4.293, 1.361, 20.936], [7.823, 1.264, 13.923], [9.547, 5.2, 21.416], [4.296, 2.614, 22.52], [0.797, 7.863, 22.518], [2.662, 4.061, 17.383], [7.795, 7.864, 22.518], [1.346, 7.811, 17.422], [0.693, 6.399, 18.792], [0.826, 4.944, 17.409], [7.795, 1.364, 20.936], [0.796, 2.613, 22.519], [2.476, 9.634, 17.474], [2.547, 9.011, 22.95], [9.459, 0.424, 19.43], [0.798, 4.085, 21.13], [0.792, 1.362, 20.934], [2.547, 3.762, 22.948], [9.545, 6.568, 22.888], [7.794, 6.613, 20.933], [2.462, 0.211, 15.778], [10.293, 7.564, 15.955], [6.044, 6.57, 22.888], [9.546, 3.759, 22.941], [2.502, 2.693, 18.838], [2.549, 10.45, 21.421], [10.231, 9.527, 13.53], [6.046, 1.321, 22.891], [6.046, 5.2, 21.417], [4.02, 8.275, 17.994], [9.58, 5.298, 19.392], [7.8, 5.95, 18.571], [4.365, 1.596, 18.777], [7.796, 9.336, 21.13], [6.046, 10.45, 21.42], [9.547, 9.008, 22.942], [6.047, 3.762, 22.945], [9.765, 4.059, 16.302], [4.294, 6.611, 20.931], [6.038, 5.266, 19.34], [6.468, 7.483, 18.18], [0.636, 0.007, 17.529], [6.064, 2.58, 18.62], [4.296, 4.084, 21.131], [4.296, 7.862, 22.518], [10.418, 0.858, 14.112], [8.077, 4.74, 17.07], [7.797, 2.614, 22.519], [4.52, 6.46, 18.68], [7.747, 1.547, 18.718], [4.296, 9.334, 21.132], [2.579, 5.589, 19.228], [0.631, 1.459, 18.778], [5.861, 9.344, 17.591], [9.548, 10.449, 21.418], [0.8, 9.336, 21.132], [2.547, 5.199, 21.418], [7.796, 4.086, 21.129], [6.091, 0.088, 19.327], [3.822, 2.52, 16.552], [3.128, 1.844, 14.022], [4.106, 5.369, 17.122], [9.377, 7.185, 17.808], [9.547, 1.317, 22.891], [0.795, 6.61, 20.934], [6.065, 9.196, 15.643], [9.071, 9.244, 18.116], [10.022, 5.805, 15.307], [9.361, 3.273, 14.522], [6.168, 2.562, 13.492], [7.611, 10.279, 15.266], [5.187, 8.131, 14.138], [9.036, 8.891, 15.07], [2.523, 0.131, 19.274], [4.24, 5.332, 12.332], [2.597, 7.755, 13.35], [2.416, 10.289, 10.815], [8.568, 1.872, 9.75], [4.35, 0.174, 17.432]]}, "structure_after_r2SCAN": {"cell_angstrom": [10.5, 10.5, 28.0], "elements": "O O O O Si O O Si O O O Si O O Si O O Si O O O O O O O O O O Si O Si O Si O O Si O Si O O O O Si O Si O O Si O O Si Si Si O O Si O O O O O Si Si O Si Si O Si Si Si O O O O O O O O O O Hf Hf Hf Hf Hf O Hf O O Hf Hf O O O O O O O O Hf O O O Hf Hf O Hf O O Hf Hf O Hf O O Hf O O O O O O Hf O O Hf Hf Hf O O Hf Hf Hf O Hf O O O O O O O O O Ag O O Ag Mg Ag O O Ag Ag Mg Ag O", "tags": "0100001010110000100011001011011001110111011010101010100011111110001101102121212122212111221212222211221212211112222121111221121121112222111112211111111111111", "positions_angstrom": [[1.927, 1.31, 7.446], [5.979, 9.267, 11.604], [3.949, 4.829, 5.675], [0.362, 1.265, 5.325], [1.901, 1.433, 5.813], [4.692, 8.739, 5.191], [6.685, 6.88, 11.423], [2.369, 4.428, 5.805], [9.715, 2.074, 11.992], [0.579, 6.617, 7.249], [0.781, 6.704, 11.441], [5.406, 7.842, 11.074], [9.398, 4.539, 7.026], [5.057, 4.369, 7.876], [8.849, 8.543, 5.871], [2.846, 0.21, 5.299], [0.906, 9.282, 11.878], [0.757, 1.27, 8.563], [10.086, 7.746, 5.15], [2.122, 8.178, 5.67], [8.618, 9.495, 12.218], [8.907, 5.377, 11.324], [7.41, 8.107, 5.238], [7.438, 3.297, 8.251], [5.29, 2.538, 9.731], [5.612, 6.641, 6.485], [5.109, 8.0, 9.473], [2.489, 8.409, 10.156], [5.364, 5.053, 6.445], [0.746, 4.162, 11.644], [3.394, 2.058, 12.481], [6.166, 9.104, 7.309], [8.04, 3.655, 6.774], [1.966, 1.892, 11.659], [0.089, 5.195, 9.34], [8.789, 8.132, 9.032], [9.86, 1.13, 7.758], [9.268, 1.818, 13.642], [4.153, 0.862, 11.53], [0.435, 2.558, 9.595], [2.357, 2.89, 5.252], [7.872, 9.314, 9.698], [7.59, 5.895, 10.548], [6.804, 4.389, 5.964], [0.564, 2.614, 11.246], [1.598, 4.3, 7.261], [1.374, 2.7, 15.95], [5.981, 8.136, 6.001], [6.914, 0.899, 10.974], [1.528, 5.65, 5.05], [5.369, 1.09, 10.43], [9.491, 1.085, 6.171], [6.04, 3.746, 9.005], [8.904, 10.156, 5.719], [3.611, 9.394, 7.497], [0.962, 7.053, 5.732], [4.423, 3.264, 12.376], [10.236, 8.163, 9.68], [8.055, 6.688, 9.231], [1.064, 0.13, 9.562], [6.56, 4.709, 10.168], [7.466, 9.82, 11.209], [2.595, 1.638, 15.563], [8.875, 8.168, 7.445], [4.966, 9.235, 8.388], [0.256, 5.11, 7.764], [4.28, 7.357, 12.108], [-0.003, 5.402, 10.944], [3.306, 9.262, 5.897], [1.024, 8.156, 10.679], [5.043, 0.094, 9.228], [8.444, 2.309, 5.951], [2.435, 6.405, 22.852], [7.429, 0.12, 17.164], [2.431, 1.156, 22.855], [9.442, 2.388, 17.919], [5.933, 8.845, 22.911], [0.94, 8.157, 14.486], [4.18, 1.195, 20.901], [7.816, 1.098, 13.86], [9.434, 5.034, 21.381], [4.183, 2.449, 22.485], [0.684, 7.697, 22.482], [2.553, 3.906, 17.347], [7.682, 7.698, 22.482], [1.229, 7.661, 17.389], [0.581, 6.24, 18.763], [0.716, 4.78, 17.377], [7.682, 1.198, 20.9], [0.683, 2.447, 22.483], [2.371, 9.486, 17.422], [2.434, 8.846, 22.914], [9.359, 0.266, 19.388], [0.685, 3.919, 21.094], [0.679, 1.197, 20.899], [2.433, 3.597, 22.912], [9.432, 6.402, 22.853], [7.68, 6.448, 20.898], [2.393, 0.056, 15.698], [10.198, 7.41, 15.922], [5.931, 6.404, 22.853], [9.433, 3.593, 22.906], [2.4, 2.532, 18.799], [2.435, 10.284, 21.386], [10.205, 9.419, 13.532], [5.933, 1.156, 22.855], [5.933, 5.034, 21.382], [3.916, 8.122, 17.954], [9.465, 5.159, 19.35], [7.674, 5.801, 18.547], [4.262, 1.427, 18.756], [7.683, 9.171, 21.095], [5.933, 10.284, 21.385], [9.434, 8.842, 22.906], [5.934, 3.596, 22.909], [9.643, 3.927, 16.299], [4.181, 6.446, 20.896], [5.916, 5.107, 19.295], [6.346, 7.325, 18.138], [0.554, -0.104, 17.45], [5.955, 2.41, 18.595], [4.183, 3.919, 21.095], [4.183, 7.696, 22.483], [10.421, 0.761, 14.064], [7.952, 4.595, 17.032], [7.683, 2.449, 22.483], [4.4, 6.304, 18.642], [7.641, 1.387, 18.698], [4.183, 9.169, 21.096], [2.464, 5.423, 19.183], [0.535, 1.303, 18.748], [5.755, 9.192, 17.57], [9.435, 10.284, 21.383], [0.687, 9.17, 21.096], [2.433, 5.034, 21.382], [7.682, 3.92, 21.094], [5.985, -0.082, 19.286], [3.727, 2.371, 16.518], [3.08, 1.734, 13.982], [3.976, 5.233, 17.064], [9.254, 7.016, 17.731], [9.433, 1.152, 22.855], [0.682, 6.445, 20.898], [6.02, 9.048, 15.608], [9.004, 9.043, 18.176], [9.929, 5.659, 15.269], [9.271, 3.15, 14.486], [6.174, 2.456, 13.536], [7.572, 10.146, 15.274], [5.206, 7.995, 14.09], [8.98, 8.768, 15.005], [2.405, -0.041, 19.228], [4.2, 5.29, 12.378], [2.589, 7.634, 13.381], [2.392, 10.272, 10.842], [8.568, 1.855, 9.76], [4.242, 0.019, 17.392]]}, "run_times": ["melt and quench of 2 cells with the learned potential PET-MAD, 64 runs (157 atoms): 2,581 to 6,597 s each on 4 vCPUs (AMD EPYC, Intel Xeon).", "r²SCAN relaxation, 125 runs (157 atoms): 120 to 1,118 s each on 16 vCPUs (AMD EPYC, Intel Xeon).", "HSE06 single point, 4 runs (157 atoms): 373 to 488 s each on 16 vCPUs (AMD EPYC)."]}